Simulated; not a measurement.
{"formula": "VCr3Al2", "space_group": "P4mm", "property": "optical response and colour of a metal", "method": {"name": "r²SCAN", "program": "dft", "known_error": "In our tests on 21 metals, its reflectance near 633 nm missed the measured one by 4 percentage points in the median, but by 19 to 28 in copper, TiN and AuAl₂, and in an earlier test by 38 in VN."}, "notes": ["The spectrum is that of independent particles, without local fields or spin–orbit coupling. The free electrons' damping isn't calculated, but taken as 0.1 eV. The transitions between bands are smeared by 0.1 eV, and their lifetimes, which would smooth peaks and dips, are left out.", "A reflectance is a flat surface's at normal incidence, and the colour is that of its mirror reflection in daylight. They and ε are means over polarisations. The film is free-standing and has that mean ε, and the sunlight is AM1.5G. The sphere is far smaller than the wavelength, and a value for a range is a mean over photon energy.", "These are the figures of the magnetic order that is given, and can change much with that order. The plasma energy and colour can be far off if the moments are false.", "The lowest plasmon is taken as the first energy at which ε₁ rises through zero with an ε₂ under 2, or under 5 if that zero is sharp. The strongest peak of energy loss can lie far higher. Over 8 eV ε₁ often grazes zero, so the plasmon can be many eV wide, and another zero could have counted. Its energy hasn't been tested against measurement.", "The remaining notes are on the crystal's structure and ground state.", "r²SCAN puts the magnetic metals Cr, Fe and Co too low in energy beside many of their compounds, so one that has been made can seem unstable, most of all where that element is among its competing phases.", "r²SCAN can give a metal moments that are too large, or that the real one lacks, and can choose the wrong order."], "structure": {"cell": {"a": 3.047, "c": 8.826}, "sites": [["V", "1a", 0, 0, 0], ["Cr", "1a", 0, 0, 0.3601], ["Cr", "1b", 0.5, 0.5, 0.5052], ["Cr", "1b", 0.5, 0.5, 0.8598], ["Al", "1a", 0, 0, 0.6863], ["Al", "1b", 0.5, 0.5, 0.1796]], "relaxed_in": "r²SCAN", "starting_structure": "a guess, made by putting other elements into another crystal's structure, and relaxing or resizing it with learned potentials"}, "values": {"unscreened_plasma_energy_of_free_electrons_eV": 3.08, "least_unscreened_plasma_energy_over_polarisations_eV": 1.42, "polarisation_of_plasmon_and_onset": "across c", "lowest_plasmon_eV": 17.89, "interband_onset_eV": null, "reflectance_percent": {"450 nm": 52, "550 nm": 51, "633 nm": 50, "650 nm": 51}, "permittivity_at_633_nm": {"ε1": 12, "ε2": 22}, "interband_ε2": {"0.5 eV": 10, "0.75 eV": 16, "1 eV": 17, "1.25 eV": 21, "1.5 eV": 22, "2 eV": 22, "3 eV": 19, "5 eV": 9.3}, "colour_CIELAB": {"L*": 77, "a*": 0, "b*": -1, "C*": 1}, "sunlight_absorbed_by_an_opaque_piece_percent": 49, "daylight_through_a_10_nm_film_percent": 19, "width_of_hyperbolic_range_eV": 0.16, "absorption_of_a_small_sphere_in_water_um2_per_um3": {"400 to 700 nm": 9.7, "700 to 1350 nm": 3.7}, "mean_interband_ε2_from_800_to_2500_nm": 18}, "ground_state": {"method": "r²SCAN", "program": "dft", "energy_above_hull_meV_per_atom": 36, "magnetic_order": "ferrimagnetic"}, "notes_on_the_results": {"notes": ["The free electrons' plasma energy is 3.08 eV (3.6 across c and 1.4 along c). The plasmon is given for light polarised across c, where the crystal conducts best. That polarisation's ε₁ first rises through zero at 0.63 eV, but with an ε₂ of 23 that is too damped to count as a plasmon. The lowest zero that is sharp, or has little loss, is the plasmon at 17.89 eV.", "Up to 8 eV, the mean ε₂ of the transitions between bands has local peaks of 24 at 1.7 eV and 9.9 at 7.0 eV. For light polarised across c, the ε₂ of the transitions between bands is already over 1 at 0.3 eV, the lowest energy that is looked at, so no onset is given. A clear window, in which it stays under 1 just above the plasmon, is looked for only where the plasmon lies under 5 eV.", "At 633 nm, depending on the polarisation, it reflects 49% across c and 53% along c, a contrast of 4 points.", "The absorption of a small sphere of it in water has no strong, clear peak between 0.5 and 5 eV, but rises to 57 μm² per μm³ by 5 eV. The sphere's plasmon needs ε₁ near −3.5 and a small ε₂.", "From 0.3 eV, the lowest energy that is looked at, to 0.46 eV the crystal is hyperbolic: ε₁ is negative for one polarisation and positive for another, and in both larger in size than ε₂. The loss matters least at 0.31 eV, where ε is −94 + 54i across c and 14 + 7.3i along c. Its upper end is set by the negative ε₁, and just beyond it ε is −23 + 24i across c."]}, "run_times": {"this_property": ["r²SCAN single point with independent-particle optics (6 atoms, 1,024 k-points, 78 bands, k·p interpolation between the k-points, spin-polarised): 2.8 min on 4 vCPUs (AMD EPYC)."]}}